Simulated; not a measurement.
{"material": "amorphous SiO₂/largely crystalline HfO₂ with an oxide layer of 50% Ce and 50% Te", "family": "dipole layers between amorphous silica and largely crystalline hafnia", "design": {"dopant": "Ce", "codopant": "Te", "share": 50}, "added_cations_1e14_per_cm2": {"Ce": 3.63, "Te": 3.63}, "method": "Learned potentials made this structure. NEP89 quenched the two films, and PET-MAD relaxed them, and then, with every mass set to 25 u, melted the middle of the stack at 5000 K, held it at 3200 K for 4.5 ps, cooled it to 1400 K in 9 ps and then to 100 K, and relaxed it. r²SCAN at 500 eV (PAW, Γ point, dipole correction) then relaxed it for up to 12 steps, towards 0.12 eV/Å. Atoms tagged 0 stayed where the potentials put them, and those tagged 2 moved as one body. The undoped stacks' and crystalline oxides' values were calculated beforehand in the DFT code, with the same PAW files. A threshold shift is the vacuum step of a blank, which is the same stack with a layer of HfO₂, less this stack's.", "check_against_measurements": "This method missed its check: for six elements, differences between mean shifts were 0.32 V off, where 0.25 was allowed and predicting no change gives 0.44. That supports a large change's direction, and not its size. The other quantities are unchecked. No measured shift was compared for Ce. No measured shift was compared for Te.", "limits": "There is no silicon channel, gate metal or fixed charge, and the layer was put at the interface by hand. The potentials have no explicit long-range electrostatics. PET-MAD's energies favour large dipoles more than r²SCAN's do, so it probably exaggerates differences between layers. The slab's free faces can set its gap. The melt's height is fixed by an assumed volume for each oxide, which the added thickness mostly repeats.", "note": "This is one small glass. Its step scatters from glass to glass by 0.6 to 1.2 V, depending on the layer, so only the mean of many is a prediction. A state's shares are as the DFT code divides it among the atoms, and another division would give other shares.", "zero_of_the_shifts": "The blank only adds HfO₂ to HfO₂, which should shift nothing, yet its vacuum step lies 0.26 ± 0.05 V from that of the stack with no layer, for an unknown cause. So the zero of these shifts is unsure by about that much, and those from the blank were mostly more negative than the measured ones.", "threshold_shift_of_all_cells_V": {"mean": -0.607, "standard_error": 0.07, "cells": 121, "mean_from_the_stack_with_no_layer": -0.352}, "r2SCAN": {"vacuum_step_hafnia_less_silica_eV": -0.614, "slab_gap_eV": 0.918, "highest_filled_state_shares": {"O": 0.7, "Si": 0.0, "Hf": 0.04, "Te": 0.23, "Ce": 0.03}, "lowest_empty_state_shares": {"O": 0.03, "Si": 0.0, "Hf": 0.0, "Te": 0.0, "Ce": 0.97}, "threshold_shift_V": -0.362, "largest_force_left_eV_per_angstrom": 0.098, "dopants": {"Ce": {"effective_coordination_number": 5.54, "oxygen_bond_angstrom": 2.246, "share_of_its_oxygens_on_Si": 0.1, "share_of_its_oxygens_on_Hf": 0.81}, "Te": {"effective_coordination_number": 3.31, "oxygen_bond_angstrom": 1.911, "share_of_its_oxygens_on_Si": 0.14, "share_of_its_oxygens_on_Hf": 0.79}}, "Si_O_Si_bridges": 45, "oxygens_on_one_Si": 6, "O_O_bonds": 0}, "structure_from_the_learned_potentials": {"cell_angstrom": [10.5, 10.5, 30.0], "elements": "O O O O O O Si O Si Si Si O O O O O Si Si Si O O O O O O Si Si Si O O O Si O O O O Si O O O O Si O O O O Si Si O O Si Si O O Si O O O O O Si Si Si Si O O O Si O O O Si O O Hf O O Hf O Hf O O O Hf O Hf O O O O Hf O Hf Hf Hf Hf O O O O O O Hf O O O Hf O Hf O O O O Hf O O Hf Hf O O O Hf O O Hf O Hf O O O Hf Hf O O O Hf Hf O O O O Hf O O O Te O Ce O O Ce O O O Ce Ce O O O Te O O Te Te O O O O", "tags": "101110011011010001010010011000100001011110010000100011110011111001010101211122122221221112212111211211222111121122221212211221122111221221112221111111111111111111111111", "positions_angstrom": [[7.995, 2.782, 9.889], [5.072, 6.774, 6.637], [5.082, 6.297, 10.249], [3.624, 10.049, 18.921], [6.657, 9.852, 12.57], [7.881, 7.636, 6.3], [1.552, 8.604, 6.642], [4.382, 8.685, 11.914], [4.077, 5.07, 9.948], [4.148, 9.952, 6.475], [7.115, 0.7, 11.807], [2.074, 9.914, 12.554], [2.979, 3.093, 6.544], [9.554, 3.52, 13.473], [3.766, 5.393, 8.367], [9.77, 1.144, 8.732], [4.413, 2.364, 6.776], [3.053, 8.608, 12.876], [8.202, 1.289, 9.135], [2.813, 5.217, 10.927], [1.189, 4.68, 8.126], [5.832, 3.13, 6.468], [0.015, 1.566, 14.522], [2.469, 7.542, 7.507], [9.342, 5.638, 5.579], [0.671, 10.161, 11.76], [9.767, 1.872, 13.128], [9.357, 4.074, 6.025], [6.7, 7.83, 8.491], [0.802, 9.751, 7.506], [0.919, 6.689, 10.07], [0.252, 5.694, 8.987], [4.373, 0.968, 5.927], [9.897, 6.681, 7.986], [2.63, 5.498, 6.044], [7.371, 5.501, 9.493], [3.447, 0.871, 8.929], [5.919, 1.773, 11.786], [0.715, 9.931, 10.158], [4.618, 3.605, 10.432], [8.341, 4.779, 11.721], [7.42, 2.819, 6.748], [1.883, 1.278, 8.746], [0.568, 5.201, 12.203], [0.444, 3.66, 5.937], [4.423, 2.023, 8.364], [1.805, 4.212, 6.669], [0.62, 0.262, 8.745], [3.482, 2.438, 12.675], [3.784, 10.035, 8.067], [9.432, 7.019, 6.446], [6.34, 7.835, 6.914], [0.246, 1.248, 11.978], [9.844, 4.616, 9.731], [6.533, 6.858, 9.812], [9.997, 9.143, 12.333], [8.34, 2.939, 5.339], [7.462, 1.465, 7.681], [3.544, 8.53, 14.406], [3.792, 0.97, 10.508], [9.566, 5.02, 12.745], [8.321, 4.357, 10.139], [1.628, 6.157, 11.436], [3.541, 6.37, 7.092], [8.438, 3.956, 7.423], [7.634, 0.303, 10.281], [2.795, 9.296, 5.77], [4.41, 2.244, 11.361], [5.598, 9.187, 6.35], [6.883, 7.773, 11.104], [0.24, 7.899, 5.903], [5.945, 8.389, 12.306], [7.855, 3.058, 22.642], [6.361, 8.315, 20.813], [2.468, 6.686, 20.534], [7.921, 1.976, 15.677], [7.854, 10.059, 22.643], [4.016, 1.304, 23.14], [0.546, 8.441, 14.825], [1.351, 6.553, 24.235], [7.898, 1.306, 24.6], [10.383, 6.555, 22.841], [10.382, 3.055, 22.843], [7.461, 3.2, 20.582], [2.645, 4.804, 24.611], [1.351, 3.053, 24.235], [0.907, 3.506, 19.751], [3.163, 7.207, 18.758], [6.466, 4.827, 20.947], [7.898, 4.805, 24.598], [6.605, 3.052, 24.229], [3.78, 8.328, 20.984], [9.268, 4.804, 23.127], [2.67, 2.974, 20.51], [7.181, 5.788, 17.324], [4.971, 1.022, 19.227], [0.205, 1.303, 24.656], [8.568, 6.44, 18.866], [8.968, 1.231, 21.011], [5.459, 1.302, 24.661], [1.21, 8.384, 20.782], [3.352, 4.838, 20.932], [1.351, 10.052, 24.236], [0.204, 4.804, 24.657], [2.605, 6.557, 22.654], [6.464, 1.444, 20.491], [4.958, 3.525, 17.122], [9.085, 4.786, 20.885], [5.104, 7.222, 15.428], [10.381, 10.053, 22.844], [0.155, 2.361, 17.228], [3.84, 1.251, 20.986], [5.129, 10.053, 22.848], [6.605, 6.552, 24.229], [2.646, 1.307, 24.612], [5.458, 8.302, 24.66], [4.938, 8.276, 19.151], [9.268, 1.304, 23.128], [1.094, 9.941, 18.672], [2.603, 3.058, 22.652], [7.856, 6.557, 22.642], [9.641, 3.175, 15.803], [8.657, 4.734, 16.454], [2.646, 8.306, 24.609], [4.018, 8.303, 23.138], [8.889, 8.289, 20.956], [2.331, 10.005, 20.496], [5.458, 4.803, 24.66], [7.897, 8.305, 24.597], [8.89, 10.04, 18.932], [7.337, 6.585, 20.569], [7.604, 10.025, 20.502], [0.204, 8.302, 24.657], [5.129, 3.053, 22.848], [6.188, 9.918, 18.964], [6.605, 10.052, 24.23], [9.269, 8.303, 23.127], [6.942, 7.388, 16.183], [0.752, 7.582, 17.328], [8.772, 3.049, 19.063], [5.13, 6.552, 22.846], [4.016, 4.803, 23.139], [2.603, 10.059, 22.653], [0.658, 6.148, 19.871], [5.76, 1.541, 17.38], [10.021, 4.732, 19.142], [2.14, 7.339, 12.38], [2.38, 8.789, 16.72], [5.986, 7.491, 13.624], [5.391, 5.324, 16.229], [10.215, 8.216, 19.11], [9.269, 6.351, 13.648], [5.146, 2.468, 15.172], [1.365, 1.252, 20.618], [10.254, 1.338, 19.106], [2.532, 2.04, 14.6], [0.792, 4.418, 15.263], [6.439, 4.043, 18.277], [6.054, 6.666, 18.885], [9.447, 8.274, 14.008], [2.885, 6.506, 15.772], [3.055, 3.736, 16.289], [1.854, 5.206, 16.632], [6.322, 1.057, 15.619], [2.73, 0.527, 15.757], [3.884, 2.798, 18.811], [8.294, 1.308, 12.76], [4.551, 8.474, 16.93]]}, "structure_after_r2SCAN": {"cell_angstrom": [10.5, 10.5, 30.0], "elements": "O O O O O O Si O Si Si Si O O O O O Si Si Si O O O O O O Si Si Si O O O Si O O O O Si O O O O Si O O O O Si Si O O Si Si O O Si O O O O O Si Si Si Si O O O Si O O O Si O O Hf O O Hf O Hf O O O Hf O Hf O O O O Hf O Hf Hf Hf Hf O O O O O O Hf O O O Hf O Hf O O O O Hf O O Hf Hf O O O Hf O O Hf O Hf O O O Hf Hf O O O Hf Hf O O O O Hf O O O Te O Ce O O Ce O O O Ce Ce O O O Te O O Te Te O O O O", "tags": "101110011011010001010010011000100001011110010000100011110011111001010101211122122221221112212111211211222111121122221212211221122111221221112221111111111111111111111111", "positions_angstrom": [[8.005, 2.776, 9.892], [5.072, 6.774, 6.637], [5.112, 6.266, 10.246], [3.756, 9.84, 18.774], [6.641, 9.824, 12.551], [7.881, 7.636, 6.3], [1.552, 8.604, 6.642], [4.396, 8.636, 11.843], [4.103, 5.048, 9.942], [4.148, 9.952, 6.475], [7.108, 0.663, 11.776], [2.099, 9.862, 12.49], [2.979, 3.093, 6.544], [9.608, 3.439, 13.384], [3.766, 5.393, 8.367], [9.77, 1.144, 8.732], [4.413, 2.364, 6.776], [3.08, 8.561, 12.823], [8.202, 1.289, 9.135], [2.839, 5.188, 10.914], [1.189, 4.68, 8.126], [5.832, 3.13, 6.468], [0.084, 1.455, 14.39], [2.469, 7.542, 7.507], [9.342, 5.638, 5.579], [0.688, 10.092, 11.709], [9.802, 1.802, 13.028], [9.357, 4.074, 6.025], [6.7, 7.83, 8.491], [0.802, 9.751, 7.506], [0.94, 6.676, 10.061], [0.252, 5.694, 8.987], [4.373, 0.968, 5.927], [9.897, 6.681, 7.986], [2.63, 5.498, 6.044], [7.387, 5.487, 9.472], [3.447, 0.871, 8.929], [5.929, 1.752, 11.784], [0.732, 9.865, 10.108], [4.644, 3.582, 10.422], [8.352, 4.782, 11.717], [7.42, 2.819, 6.748], [1.883, 1.278, 8.746], [0.594, 5.142, 12.15], [0.444, 3.66, 5.937], [4.423, 2.023, 8.364], [1.805, 4.212, 6.669], [0.62, 0.262, 8.745], [3.486, 2.421, 12.657], [3.784, 10.035, 8.067], [9.432, 7.019, 6.446], [6.34, 7.835, 6.914], [0.253, 1.185, 11.858], [9.849, 4.606, 9.72], [6.552, 6.841, 9.796], [10.028, 9.072, 12.3], [8.34, 2.939, 5.339], [7.462, 1.465, 7.681], [3.592, 8.473, 14.341], [3.809, 0.954, 10.499], [9.605, 4.971, 12.722], [8.331, 4.351, 10.139], [1.649, 6.118, 11.415], [3.541, 6.37, 7.092], [8.438, 3.956, 7.423], [7.61, 0.282, 10.245], [2.795, 9.296, 5.77], [4.424, 2.227, 11.356], [5.598, 9.187, 6.35], [6.923, 7.78, 11.054], [0.24, 7.899, 5.903], [5.956, 8.355, 12.247], [7.988, 2.842, 22.485], [6.491, 8.116, 20.669], [2.606, 6.462, 20.385], [8.028, 1.828, 15.591], [7.988, 9.843, 22.486], [4.15, 1.088, 22.983], [0.61, 8.422, 14.771], [1.484, 6.337, 24.078], [8.032, 1.09, 24.443], [10.516, 6.339, 22.684], [10.515, 2.839, 22.686], [7.601, 3.002, 20.413], [2.779, 4.588, 24.454], [1.485, 2.837, 24.078], [1.054, 3.286, 19.59], [3.307, 6.973, 18.607], [6.604, 4.621, 20.798], [8.031, 4.589, 24.441], [6.739, 2.836, 24.072], [3.911, 8.11, 20.828], [9.402, 4.588, 22.97], [2.81, 2.757, 20.363], [7.306, 5.622, 17.183], [5.104, 0.807, 19.086], [0.338, 1.087, 24.498], [8.702, 6.214, 18.717], [9.113, 1.005, 20.843], [5.592, 1.086, 24.504], [1.338, 8.163, 20.632], [3.477, 4.618, 20.778], [1.485, 9.836, 24.078], [0.338, 4.589, 24.5], [2.738, 6.341, 22.496], [6.608, 1.244, 20.33], [5.106, 3.351, 17.012], [9.229, 4.565, 20.719], [5.199, 7.046, 15.322], [10.514, 9.837, 22.687], [0.317, 2.208, 17.069], [3.976, 1.034, 20.833], [5.263, 9.837, 22.691], [6.738, 6.336, 24.072], [2.779, 1.091, 24.455], [5.591, 8.086, 24.503], [5.074, 8.075, 19.017], [9.402, 1.088, 22.971], [1.227, 9.709, 18.508], [2.737, 2.842, 22.495], [7.989, 6.341, 22.485], [9.741, 3.033, 15.713], [8.783, 4.616, 16.288], [2.78, 8.09, 24.452], [4.151, 8.087, 22.981], [9.02, 8.071, 20.799], [2.462, 9.783, 20.354], [5.592, 4.587, 24.503], [8.031, 8.089, 24.44], [9.03, 9.813, 18.776], [7.473, 6.382, 20.424], [7.744, 9.82, 20.346], [0.337, 8.086, 24.5], [5.263, 2.837, 22.691], [6.324, 9.714, 18.807], [6.739, 9.836, 24.073], [9.402, 8.087, 22.97], [7.044, 7.229, 16.044], [0.926, 7.332, 17.155], [8.935, 2.842, 18.901], [5.263, 6.336, 22.689], [4.15, 4.587, 22.982], [2.737, 9.843, 22.496], [0.801, 5.915, 19.727], [5.895, 1.341, 17.237], [10.18, 4.503, 18.992], [2.155, 7.292, 12.366], [2.492, 8.643, 16.6], [6.021, 7.391, 13.51], [5.512, 5.148, 16.111], [10.344, 7.981, 18.973], [9.365, 6.3, 13.643], [5.273, 2.324, 15.046], [1.504, 1.033, 20.457], [10.398, 1.105, 18.952], [2.552, 1.976, 14.59], [0.948, 4.241, 15.144], [6.61, 3.843, 18.131], [6.184, 6.466, 18.746], [9.507, 8.218, 13.987], [3.024, 6.317, 15.572], [3.187, 3.597, 16.217], [1.989, 5.085, 16.504], [6.433, 0.914, 15.476], [2.818, 0.425, 15.673], [4.042, 2.596, 18.679], [8.319, 1.245, 12.7], [4.654, 8.3, 16.802]]}, "run_times": ["melt and quench of 2 cells with the learned potential PET-MAD, 64 runs (168 atoms): 3,313 to 7,117 s each on 4 vCPUs (AMD EPYC).", "r²SCAN relaxation, 127 runs (168 atoms): 425 to 18,325 s each on 16 vCPUs (AMD EPYC, Intel Xeon).", "HSE06 single point, 4 runs (168 atoms): 764 to 3,109 s each on 16 vCPUs (AMD EPYC, Intel Xeon)."]}